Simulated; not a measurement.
{"formula": "HgGa4Sb4Te", "space_group": "R3m", "property": "point defect", "of": {"defect": "F on Te's site"}, "method": {"name": "HSE06 supercell at one k-point, with the atoms held where r²SCAN+rVV10 left them after a search in PBEsol, and corrected for its size", "program": "VASP 6.6.1, with our DFT code for the band gap and the permittivities, our DFT code for the step to the valence-band top, and pydefect 0.10.1 for the correction", "known_error": "Twenty donors' levels were 0.13 eV from measured ones on average, but the eight deeper than 0.1 eV were 0.3 off and the worst 1.2. Any check of this hybrid's levels against measurement, here or in the notes, used r²SCAN's step from the supercell's highest filled level to the valence-band top. None was repeated with the hybrid's own step, which is used here. That step is calculated in our DFT code, and is taken to be the same in VASP."}, "notes": ["Charges from +1 to −1 were calculated, in a supercell of 70 atoms whose images lie 11.5 Å apart. There, at one mean-value k-point, away from Γ, VASP relaxed eleven defect structures with PBEsol, and then, with r²SCAN+rVV10, the best at each charge that the defect held. A relaxation stops, often at its first step in the second functional, once it is predicted to gain under 4 meV more in the first or 8 meV in the second, and that gain is counted. One that runs out of steps may have up to 50 meV left. The size correction (after Kumagai and Oba) uses a static permittivity of 15.3 to 15.4 by axis, from our DFT code's perturbation theory with r²SCAN. That functional gives this crystal a direct gap of only 0.22 eV, so the permittivity is a rough one, from a coarse k-mesh that avoids the points of high symmetry.", "Only the nearest neighbours are listed, so longer bonds may be left out.", "The remaining notes are on the crystal's structure and ground state.", "Without spin–orbit coupling, a narrow gap in r²SCAN+rVV10 of a compound of Sb, Te, Hg or Tl can be too wide as well as too narrow.", "With spin–orbit coupling a gap in r²SCAN+rVV10 is usually too narrow, so it needn't be nearer the real one than the gap without."], "values": {"host_band_gap_eV": 0.57, "stable_charges": [1, -1], "transition_levels": [{"charges": "+1/-1", "above_valence_band_eV": 0.45, "below_conduction_band_eV": 0.12}]}, "structure": {"cell": {"a": 4.352, "c": 54.059}, "sites": [["Hg", "3a", 0, 0, 0], ["Ga", "3a", 0, 0, 0.196], ["Ga", "3a", 0, 0, 0.3993], ["Ga", "3a", 0, 0, 0.594], ["Ga", "3a", 0, 0, 0.7976], ["Sb", "3a", 0, 0, 0.0502], ["Sb", "3a", 0, 0, 0.245], ["Sb", "3a", 0, 0, 0.4483], ["Sb", "3a", 0, 0, 0.8466], ["Te", "3a", 0, 0, 0.6425]], "relaxed_in": "r²SCAN+rVV10", "starting_structure": "a calculated one, made by putting other elements into a structure from the Materials Project or the Crystallography Open Database and relaxing it with the learned potential PET-OMat"}, "ground_state": {"method": "r²SCAN+rVV10", "program": "our DFT code", "energy_above_hull_meV_per_atom": 15, "magnetic_order": "none"}, "notes_on_the_results": {"notes": ["VASP then ran HSE06 on three of the defect's structures and on the perfect cell, with the atoms held. Those are the states that were stable in r²SCAN or might become so, and the hybrid hasn't tested any other charge. The valence-band top is the perfect cell's highest level, moved by HSE06's own step from its k-point to the true top, and the gap of 0.6 eV is HSE06's by our DFT code. Spin–orbit coupling is left out, and may narrow that gap by up to a few tenths of an eV. The step from the perfect cell's highest filled level to the valence-band top is 0.25 eV, by two HSE06 runs in our DFT code on r²SCAN+rVV10's structures: the perfect supercell at its one k-point, and the crystal's own cell on a k-mesh. Having only one k-point shifts that level, usually downwards through the exact exchange, and counting the step from it cancels that error.", "As the Fermi level rises through the gap, the defect's charge goes from +1 to −1. (+1/−1) lies 0.45 eV above the valence-band top and 0.12 eV below the conduction-band bottom. It takes more than one electron at once (negative U), and there the charge 0 lies 0.11 eV higher by a hydrogen-like estimate.", "Counting from the valence-band top, the study from r²SCAN+rVV10's energies, in the same gap, has (+1/−1) at 0.16 eV.", "At a charge of +1, it has 1 Ga at 1.83 Å, where Te had 1 Ga at 2.62 Å and 3 Hg at 2.83 Å (of which 3 Hg are now 3.40 to 3.44 Å away), and lies 0.7 Å off the site. At a charge of −1, it has 1 Ga at 1.84 Å and 3 Hg at 2.81 to 2.92 Å, where Te had 1 Ga at 2.62 Å and 3 Hg at 2.83 Å, and lies 1.1 Å off the site, and 3 Hg atoms have moved 0.8 Å towards the defect's site."]}, "run_times": {"this_property": ["Our DFT code, r²SCAN single point, 2 runs (10 atoms): 8 s (49 k-points) and 14 s (169 k-points) on 4 vCPUs (AMD EPYC).", "Our DFT code, r²SCAN single point with band energies, 3 runs (10 atoms, 100 k-points): from 12 s (bands at 3 k-points) to 18 s (bands at 55 k-points) on 4 vCPUs (AMD EPYC), summing to 47 s.", "Our DFT code, HSE06 single point with band energies, 2 runs (10 atoms, 64 k-points, bands at 3 k-points): 2.3 to 2.4 min each on 16 vCPUs (AMD EPYC).", "Our DFT code, r²SCAN single point with band energies (10 atoms, 100 k-points, bands at 4 k-points): 12 s on 4 vCPUs (Intel Xeon 6975P-C).", "Our DFT code, r²SCAN DFPT permittivity and Born charges with their ground state (10 atoms, 25 k-points): 5.8 min on 4 vCPUs (AMD EPYC 9R45).", "Our DFT code, r²SCAN DFPT Γ-point phonons with their ground state (10 atoms, 25 k-points): 52 min on 4 vCPUs (Intel Xeon 6975P-C).", "pydefect, finite-size charge corrections, 12 runs: 2 s each on 4 vCPUs, summing to 24 s.", "Our DFT code, HSE06 single point of the perfect supercell for the step to the valence-band top (70 atoms, 1 k-point): 55 s on 16 vCPUs (Intel Xeon).", "Our DFT code, HSE06 single point with band edges for the step to the valence-band top (10 atoms, 98 k-points): 71 s on 16 vCPUs (Intel Xeon).", "Its runs, timed or not, include those on the perfect crystal, and the semilocal search for the defect's structures."]}}